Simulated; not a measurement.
{"formula": "BaAg2TiF8", "space_group": "P2/m", "property": "infrared spectrum", "method": {"name": "r²SCAN, from the harmonic vibrations at Γ and the Born charges", "program": "dft", "known_error": "In our tests of r²SCAN on 200 measured infrared and Raman lines of 41 crystals, half of the frequencies were within 1.6% and nine in ten within 7%, soft ones worst, but no intensity was compared with a measurement."}, "notes": ["By symmetry, the optical modes are 8Ag + 7Bg, seen in Raman spectra alone; and 7Au + 11Bu, seen in infrared spectra alone.", "Only a few kinds of bond are examined in naming a mode's motion, so it may also stretch others.", "The lines are at their harmonic, transverse frequencies. Stability away from Γ wasn't calculated. Intensities are areas, averaged over directions and for a mole of the formula as it's written. A relative one has the largest as 100, and is null where symmetry forbids the line. Brackets give the direction of the field that is absorbed. Only the main shares of the kinetic energy are given.", "The remaining notes are on the crystal's structure and ground state.", "r²SCAN puts Cu's and Ag's filled d levels too high, so such a compound's gap is typically 1 to 2 eV too narrow, and can close."], "structure": {"cell": {"a": 4.525, "b": 7.607, "c": 5.509, "beta": 96.06}, "sites": [["Ag", "2i", 0, 0.2541, 0], ["Ba", "1g", 0.5, 0, 0.5], ["Ti", "1h", 0.5, 0.5, 0.5], ["F", "2m", 0.0209, 0, 0.7538], ["F", "2n", 0.1547, 0.5, 0.2824], ["F", "4o", 0.3648, 0.3182, 0.6931]], "relaxed_in": "r²SCAN", "starting_structure": "a calculated one from the Alexandria database"}, "values": {"infrared_active_lines": 18, "strongest_line_cm-1": 554, "its_intensity_km_per_mol": 1034, "total_intensity_km_per_mol": 4074, "highest_polar_longitudinal_frequency_cm-1": 644, "lines": [{"frequency_cm-1": 42, "symmetry": "Bg", "relative_intensity": null, "raman_active": true, "kinetic_energy": "Ag 97%"}, {"frequency_cm-1": 46, "symmetry": "Bu (⊥ b)", "relative_intensity": 6, "raman_active": false, "kinetic_energy": "F 59%, Ba 23%", "motion": "shifts TiF₆ groups"}, {"frequency_cm-1": 57, "symmetry": "Bu (⊥ b)", "relative_intensity": 2, "raman_active": false, "kinetic_energy": "Ag 52%, Ba 35%"}, {"frequency_cm-1": 69, "symmetry": "Bg", "relative_intensity": null, "raman_active": true, "kinetic_energy": "Ag 82%, F 18%"}, {"frequency_cm-1": 69, "symmetry": "Ag", "relative_intensity": null, "raman_active": true, "kinetic_energy": "F 92%", "motion": "turns TiF₆ groups"}, {"frequency_cm-1": 83, "symmetry": "Au (∥ b)", "relative_intensity": 0, "raman_active": false, "kinetic_energy": "Ba 44%, Ag 44%"}, {"frequency_cm-1": 84, "symmetry": "Bu (⊥ b)", "relative_intensity": 3, "raman_active": false, "kinetic_energy": "Ba 51%, F 30%"}, {"frequency_cm-1": 99, "symmetry": "Bg", "relative_intensity": null, "raman_active": true, "kinetic_energy": "F 91%", "motion": "turns TiF₆ groups"}, {"frequency_cm-1": 107, "symmetry": "Bu (⊥ b)", "relative_intensity": 1, "raman_active": false, "kinetic_energy": "Ag 41%, F 34%, Ba 19%"}, {"frequency_cm-1": 123, "symmetry": "Ag", "relative_intensity": null, "raman_active": true, "kinetic_energy": "Ag 89%"}, {"frequency_cm-1": 149, "symmetry": "Au (∥ b)", "relative_intensity": 15, "raman_active": false, "kinetic_energy": "F 68%, Ba 21%"}, {"frequency_cm-1": 152, "symmetry": "Bu (⊥ b)", "relative_intensity": 2, "raman_active": false, "kinetic_energy": "F 87%", "motion": "bends TiF₆ groups"}, {"frequency_cm-1": 157, "symmetry": "Au (∥ b)", "relative_intensity": 9, "raman_active": false, "kinetic_energy": "F 83%", "motion": "bends TiF₆ groups"}, {"frequency_cm-1": 164, "symmetry": "Bg", "relative_intensity": null, "raman_active": true, "kinetic_energy": "F 98%", "motion": "turns TiF₆ groups"}, {"frequency_cm-1": 167, "symmetry": "Bu (⊥ b)", "relative_intensity": 22, "raman_active": false, "kinetic_energy": "F 79%, Ag 16%", "motion": "stretches Ag–F"}, {"frequency_cm-1": 188, "symmetry": "Ag", "relative_intensity": null, "raman_active": true, "kinetic_energy": "F 99%"}, {"frequency_cm-1": 190, "symmetry": "Bg", "relative_intensity": null, "raman_active": true, "kinetic_energy": "F 90%", "motion": "stretches Ag–F"}, {"frequency_cm-1": 193, "symmetry": "Bu (⊥ b)", "relative_intensity": 21, "raman_active": false, "kinetic_energy": "F 83%, Ba 17%"}, {"frequency_cm-1": 235, "symmetry": "Bu (⊥ b)", "relative_intensity": 14, "raman_active": false, "kinetic_energy": "F 78%, Ti 20%", "motion": "bends TiF₆ groups"}, {"frequency_cm-1": 240, "symmetry": "Au (∥ b)", "relative_intensity": 0, "raman_active": false, "kinetic_energy": "F 95%", "motion": "bends TiF₆ groups"}, {"frequency_cm-1": 265, "symmetry": "Au (∥ b)", "relative_intensity": 35, "raman_active": false, "kinetic_energy": "F 90%", "motion": "stretches Ag–F"}, {"frequency_cm-1": 272, "symmetry": "Bg", "relative_intensity": null, "raman_active": true, "kinetic_energy": "F 100%", "motion": "bends TiF₆ groups"}, {"frequency_cm-1": 283, "symmetry": "Ag", "relative_intensity": null, "raman_active": true, "kinetic_energy": "F 100%", "motion": "bends TiF₆ groups"}, {"frequency_cm-1": 293, "symmetry": "Bu (⊥ b)", "relative_intensity": 8, "raman_active": false, "kinetic_energy": "F 67%, Ti 31%", "motion": "bends TiF₆ groups"}, {"frequency_cm-1": 308, "symmetry": "Ag", "relative_intensity": null, "raman_active": true, "kinetic_energy": "F 100%", "motion": "bends TiF₆ groups"}, {"frequency_cm-1": 312, "symmetry": "Au (∥ b)", "relative_intensity": 4, "raman_active": false, "kinetic_energy": "F 76%, Ti 23%", "motion": "bends TiF₆ groups"}, {"frequency_cm-1": 342, "symmetry": "Ag", "relative_intensity": null, "raman_active": true, "kinetic_energy": "F 98%", "motion": "stretches Ag–F"}, {"frequency_cm-1": 450, "symmetry": "Bg", "relative_intensity": null, "raman_active": true, "kinetic_energy": "F 100%", "motion": "stretches Ti–F antisymmetrically"}, {"frequency_cm-1": 461, "symmetry": "Ag", "relative_intensity": null, "raman_active": true, "kinetic_energy": "F 100%", "motion": "stretches Ti–F antisymmetrically"}, {"frequency_cm-1": 487, "symmetry": "Bu (⊥ b)", "relative_intensity": 79, "raman_active": false, "kinetic_energy": "F 60%, Ti 40%", "motion": "stretches Ti–F antisymmetrically"}, {"frequency_cm-1": 554, "symmetry": "Bu (⊥ b)", "relative_intensity": 100, "raman_active": false, "kinetic_energy": "F 55%, Ti 45%", "motion": "stretches Ti–F antisymmetrically"}, {"frequency_cm-1": 569, "symmetry": "Au (∥ b)", "relative_intensity": 73, "raman_active": false, "kinetic_energy": "F 53%, Ti 47%", "motion": "stretches Ti–F antisymmetrically"}, {"frequency_cm-1": 590, "symmetry": "Ag", "relative_intensity": null, "raman_active": true, "kinetic_energy": "F 100%", "motion": "stretches Ti–F symmetrically"}]}, "ground_state": {"method": "r²SCAN", "program": "dft", "energy_above_hull_meV_per_atom": 79, "magnetic_order": "none"}, "notes_on_the_results": {"notes": ["The Born charges, as means over directions and each element's atoms, are 1.33 for Ag, 2.72 for Ba, 4.77 for Ti and −1.27 for F. A line's dipole needn't follow from the mean Born charges, since their principal values run from 0.91 to 1.56 for Ag and from −2.33 to −0.65 for F."]}, "run_times": {"this_property": ["r²SCAN DFPT Γ-point phonons, permittivity and Born charges with their ground state (12 atoms, 84 k-points, further k-points of its own for the field's response): 46 s on 16 vCPUs (Intel Xeon)."]}}